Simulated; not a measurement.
{"formula": "Ba2ZrS4", "space_group": "I4/mmm", "property": "spin–orbit splittings at the band edges", "method": {"name": "r²SCAN with spin–orbit coupling", "program": "dft", "known_error": "In our tests on 11 semiconductors with no atom heavier than tellurium, r²SCAN's split-off energies were typically 5% under the measured ones (in Carrier and Wei, arXiv:cond-mat/0403409), while its gaps are usually too narrow, and its spin splittings have had only one test against measurement (Sakano et al., arXiv:1205.3005)."}, "notes": ["The bands, and so the gap, were made self-consistent with spin–orbit coupling, with no atom moved.", "The crystal has an inversion, which with time reversal keeps every level twofold, so no band's spins are split.", "Coordinates of k are in the reciprocal axes of the conventional cell."], "caution": "The crystal's structure or ground state is in some doubt; see the notes after the results.", "structure": {"cell": {"a": 4.96, "c": 15.76}, "sites": [["Ba", "4e", 0, 0, 0.3582], ["Zr", "2a", 0, 0, 0], ["S", "4c", 0, 0.5, 0], ["S", "4e", 0, 0, 0.1636]], "relaxed_in": "r²SCAN+rVV10", "starting_structure": "a calculated one from the Materials Project"}, "values": {"r²SCAN_gap_without_the_coupling_eV": 0.9, "r²SCAN_gap_with_the_coupling_eV": 0.9, "valence_top_at": "zone-boundary point k = (0.5, 0.5, 0)", "conduction_bottom_at": "Γ", "valence_spin_splitting_meV": 0, "valence_spin_splitting_coefficient_α_eV_Å": 0, "conduction_spin_splitting_meV": 0, "conduction_spin_splitting_coefficient_α_eV_Å": 0}, "ground_state": {"method": "r²SCAN+rVV10", "program": "dft", "energy_above_hull_meV_per_atom": 0, "magnetic_order": "none"}, "notes_on_the_results": {"notes": ["Without the coupling, neither edge is a threefold level that lies clear of the other bands, so no split-off energy is given.", "The remaining notes are on the crystal's structure and ground state.", "At its size, the gap in r²SCAN+rVV10 is typically 20 to 40% too narrow, by our tests, and can be under half the real one."]}, "run_times": {"this_property": ["r²SCAN single point, 2 runs (7 atoms): 4 s (75 k-points) and 6 s (243 k-points) on 4 vCPUs.", "r²SCAN single point with band energies, 2 runs (7 atoms, 147 k-points): 5 s (bands at 7 k-points) and 11 s (bands at 66 k-points) on 4 vCPUs.", "r²SCAN+SOC single point with band energies (7 atoms, 72 k-points, with a search for the band edges): 24 s on 16 vCPUs (AMD EPYC).", "Together these used 8.1 vCPU-minutes."]}}